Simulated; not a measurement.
{"formula": "Ba3PbO", "space_group": "Pm-3m", "property": "band gap", "method": {"name": "HSE06, without phonons or spin–orbit coupling, but for the values that name the coupling", "program": "dft", "known_error": "In our tests HSE06 closed several narrow gaps, of up to 0.3 eV, and an optical one of 0.75 eV. A zero can also be false where the real crystal has a lower symmetry."}, "notes": ["The calculation keeps the crystal's symmetry, so it could miss a gap that needs orbitals or charges to order, or atoms to pair."], "caution": "The crystal's structure or ground state is in some doubt; see the notes after the results.", "values": {"band_gap_eV": 0.0, "band_gap_with_spin_orbit_eV": 0.0}, "structure": {"cell": {"a": 5.453}, "sites": [["Ba", "3c", 0, 0.5, 0.5], ["Pb", "1a", 0, 0, 0], ["O", "1b", 0.5, 0.5, 0.5]], "relaxed_in": "r²SCAN+rVV10", "starting_structure": "a measured one from the Crystallography Open Database"}, "ground_state": {"method": "r²SCAN+rVV10", "program": "dft", "energy_above_hull_meV_per_atom": 0, "band_gap_eV": 0.0, "band_gap_with_spin_orbit_eV": 0.0, "magnetic_order": "none"}, "notes_on_the_results": {"notes": ["The valence and conduction bands overlap, by at least 0.30 eV.", "When HSE06 is made self-consistent with spin–orbit coupling, any gap is still under 0.05 eV.", "The remaining notes are on the crystal's structure and ground state.", "The ground state's bands, in r²SCAN+rVV10, touch or overlap only slightly, and that functional can close a real gap."]}, "run_times": {"this_property": ["HSE06 single point with band energies (5 atoms, 5×5×5 k-mesh, bands at 3 k-points): 35 s on 16 vCPUs (AMD EPYC).", "HSE06+SOC single point with band energies (5 atoms, 5×5×5 k-mesh, bands at 2 k-points): 76 s on 16 vCPUs (AMD EPYC).", "Together these used 30 vCPU-minutes."]}}